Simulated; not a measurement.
{"formula": "LaAg4Sn", "space_group": "F-43m", "property": "electric field gradients and quadrupole couplings", "method": {"name": "r²SCAN", "program": "dft", "known_error": "In our tests on 74 crystals, 83 quadrupole couplings of various elements lay typically 10% from the measured ones, and within 25% four times in five, though small ones can be far off."}, "notes": ["The gradients are for atoms at rest. Vzz is the tensor's principal value of largest size.", "Spin–orbit coupling is left out, which can move the gradients at and beside Sn. In our tests it moved some heavy elements' by next to nothing, and Bi's in Bi₂Se₃ by over half."], "values": {"sites": {"La": {"Vzz_1e21_V_per_m2": 0.0}, "Ag": {"Vzz_1e21_V_per_m2": -9.63, "asymmetry": 0.0, "Vzz_axis": "along ⟨111⟩"}, "Sn": {"Vzz_1e21_V_per_m2": 0.0}}}, "structure": {"cell": {"a": 8.026}, "sites": [["La", "4a", 0, 0, 0], ["Ag", "16e", 0.6249, 0.6249, 0.6249], ["Sn", "4c", 0.25, 0.25, 0.25]], "relaxed_in": "r²SCAN", "starting_structure": "a calculated one from the Alexandria database"}, "ground_state": {"method": "r²SCAN", "program": "dft", "energy_above_hull_meV_per_atom": 133, "magnetic_order": "none"}, "notes_on_the_results": {"notes": ["Among the atoms of Ag, Vzz lies along 4 different directions.", "By Löwdin's projections, Ag's d orbitals hold 9.82 electrons, and dxy + dx²−y² − (dxz + dyz)/2 − dz² is −0.01, with z along the axis of Vzz. These counts move charge from anions to cations, so they compare only between sites with like neighbours, and to about 0.03 electron. A positive imbalance makes Vzz more positive, but uneven p orbitals, which aren't counted, often outweigh it."]}, "run_times": {"this_property": ["r²SCAN single point with electric field gradients, 2 runs (6 atoms): 19 s (11×11×11 k-mesh) and 32 s (15×15×15 k-mesh) on 4 vCPUs (AMD EPYC).", "r²SCAN single point (6 atoms, 9×9×9 k-mesh): 12 s on 4 vCPUs (AMD EPYC).", "Together these used 4.2 vCPU-minutes."]}}